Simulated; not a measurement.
{"formula": "RbKMgCl4", "space_group": "I4mm", "property": "refractive index and optical absorption", "method": {"name": "r²SCAN+rVV10 by independent particles, moved to HSE06's gap, without excitons, local fields, phonons or spin–orbit coupling", "program": "dft", "known_error": "In our tests on 54 crystals with direct gaps over 1.2 eV, it missed the refractive index measured below the gap by 3% on average, while Abbe numbers were about a quarter too high, and absorption near the edge was often only half the measured."}, "notes": ["The onsets rest on HSE06's gap, which is too narrow in such halides, and leave out excitons, which lower a real edge and so take back part of that error. In our tests on five, that gap lay from 1.5 eV under the measured edge of absorption to 0.3 above it.", "The remaining notes are on the crystal's structure and ground state.", "The gap of a halide in r²SCAN+rVV10 is typically 25 to 35% too narrow, by our tests."], "structure": {"cell": {"a": 4.922, "c": 15.826}, "sites": [["Rb", "2a", 0, 0, 0], ["K", "2a", 0, 0, 0.2849], ["Mg", "2a", 0, 0, 0.643], ["Cl", "2a", 0, 0, 0.484], ["Cl", "2a", 0, 0, 0.8006], ["Cl", "4b", 0, 0.5, 0.1453]], "relaxed_in": "r²SCAN+rVV10", "starting_structure": "a calculated one from the Alexandria database"}, "values": {"refractive_index_at_long_wavelengths": 1.62, "electronic_permittivity": 2.62, "refractive_index_at_589_nm": 1.64, "refractive_index_at_589_nm_by_polarisation": {"across c": 1.63, "along c": 1.64}, "birefringence_at_long_wavelengths": 0.002, "birefringence_at_589_nm": 0.002, "abbe_number": 51, "onset_of_direct_absorption_at_1_per_μm_eV": 6.62, "onset_above_band_gap_eV": 0.26, "onset_of_direct_absorption_at_10_per_μm_eV": 7.27, "direct_absorption_at_589_nm_per_μm": 0, "efficiency_of_an_ideal_solar_cell_0.5_μm_thick_by_direct_absorption_percent": 0.0}, "ground_state": {"method": "r²SCAN+rVV10", "program": "dft", "energy_above_hull_meV_per_atom": 11, "magnetic_order": "none"}, "notes_on_the_results": {"notes": ["Every transition is moved up by 0.70 eV, which makes the least direct gap 6.60 eV, as in HSE06. The band gap in HSE06 is 6.36 eV, and without phonons nothing is absorbed between the two.", "The transition across r²SCAN+rVV10's least direct gap, at Γ, is allowed: its Kane energy 2|p|²/m is 5.00 eV, as a mean over polarisations (7.5 across c and 0.00 along c). That is summed over the 2 transitions within about 0.03 eV of the lowest. Another strong transition lies only 0.06 eV higher, and isn't counted.", "The polarisations' onsets lie close together: their spread, from where one reaches 1 per μm to where all do, is 0.05 eV.", "Up to 14 eV, the mean ε₂, smoothed by 0.1 eV, has a peak of 5.0 at 10.4 eV."]}, "run_times": {"this_property": ["HSE06 single point with band energies (7 atoms, 32 k-points, bands at 3 k-points): 12 s on 16 vCPUs (Intel Xeon).", "r²SCAN+rVV10 single point with independent-particle optics (7 atoms, 100 k-points, 50-point k-mesh for the optics, 66 bands, k·p interpolation between the k-points): 33 s on 4 vCPUs (Intel Xeon).", "r²SCAN+rVV10 single point with independent-particle optics (7 atoms, 100 k-points, 1 k-point for the optics, 22 empty bands): 24 s on 4 vCPUs (Intel Xeon).", "Together these used 7.0 vCPU-minutes."]}}